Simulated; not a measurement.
{"formula": "PbMn2F8", "space_group": "I-42m", "property": "Bader charges", "method": {"name": "r²SCAN+U (U = 1.7 eV on Mn), with Bader's analysis of the density", "program": "our DFT code", "known_error": "In our tests on over 100 crystals, our DFT code's and VASP's mean charges of an element differed by 0.01 e in the median, and by about 0.3 e at most, in perchlorates, where our DFT code's match a calculation with all the electrons."}, "notes": ["A Bader charge is not an oxidation state: in a salt it's usually smaller, and in an alloy it also counts how the atoms share the space.", "Our own script averages the atoms' charges, and gives any maximum of the density on a bond between two like atoms of a non-metal or metalloid to those atoms.", "The values leave out spin–orbit coupling.", "The remaining notes are on the crystal's structure and ground state.", "In our tests on five chlorides and bromides, the gap in r²SCAN with a U was up to 1.5 eV too narrow. We have tested no fluoride, whose gap may be several eV too narrow.", "With spin–orbit coupling a gap in r²SCAN+U is usually too narrow, so it needn't be nearer the real one than the gap without.", "r²SCAN+U can choose the wrong magnetic order, or give one to a crystal that really has none."], "caution": "The crystal's structure or ground state is in some doubt; see the notes after the results.", "structure": {"cell": {"a": 4.94, "c": 12.162}, "sites": [["Pb", "2a", 0, 0, 0], ["Mn", "4e", 0, 0, 0.3059], ["F", "8i", 0.187, 0.187, 0.4112], ["F", "8i", 0.1876, 0.1876, 0.195]], "relaxed_in": "r²SCAN+U (U = 1.7 eV on Mn)", "starting_structure": "a calculated one from the Open Quantum Materials Database"}, "values": {"mean_charges_e": {"Pb": 1.71, "Mn": 2.05, "F": -0.73}, "mean_basin_volumes_Å3": {"Pb": 21.2, "Mn": 7.8, "F": 14.0}}, "ground_state": {"method": "r²SCAN+U", "program": "our DFT code", "energy_above_hull_meV_per_atom": 0, "magnetic_order": "ferromagnetic", "kind_of_order_is_decided_in_this_method": false}, "notes_on_the_results": {"notes": ["The remaining notes are on the crystal's structure and ground state.", "The crystal's relaxation began in space group I-4 with 11 atoms in the primitive cell, and ended within 0.03 Å of the higher symmetry of space group I-42m.", "The magnetic order is undecided, since the lowest states are too close to rank with confidence.", "The gap depends on the order: in r²SCAN+U and on the same k-points, another state, with opposed spins and no net moment, has a gap that is 0.12 eV wider."]}, "run_times": {"this_property": ["Our DFT code, r²SCAN+U single point with Bader charges (11 atoms, 432 k-points, spin-polarised): 97 s on 4 vCPUs (Intel Xeon)."]}}